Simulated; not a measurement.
{"formula": "Li2Tl2ThS4", "space_group": "C2/m", "property": "band gap", "method": {"name": "HSE06, without phonons or spin–orbit coupling, but for the values that name the coupling", "program": "dft", "known_error": "In our tests on 56 compounds of Tl, Pb or Bi, HSE06 without spin–orbit coupling missed the measured gap by 0.5 eV on average, and was usually too wide."}, "notes": ["The change that spin–orbit coupling makes to the gap is from HSE06 made self-consistent with it.", "In our tests on 16 gaps under 4 eV, HSE06 with the coupling was 0.2 eV narrower than measured on average, and it can be 1 eV narrower in an ionic crystal.", "Coordinates of k are in the reciprocal axes of the conventional cell."], "values": {"band_gap_eV": 2.63, "gap_type": "indirect", "valence_top_at": "zone-boundary point k = (0, 0, 0.5)", "conduction_bottom_at": "zone-boundary point k = (0.5, 0.5, 0)", "least_direct_gap_eV": 2.84, "least_direct_gap_at": "zone-boundary point k = (0, 0, 0.5)", "band_gap_with_spin_orbit_eV": 2.47, "least_direct_gap_with_spin_orbit_eV": 2.75}, "structure": {"cell": {"a": 15.019, "b": 4.171, "c": 7.51, "beta": 110.91}, "sites": [["Li", "4i", 0.3155, 0, 0.0102], ["Tl", "4i", 0.142, 0, 0.5668], ["Th", "2a", 0, 0, 0], ["S", "4i", 0.1989, 0, 0.1699], ["S", "4i", 0.4803, 0, 0.231]], "relaxed_in": "r²SCAN", "starting_structure": "a calculated one from the Alexandria database"}, "ground_state": {"method": "r²SCAN", "program": "dft", "energy_above_hull_meV_per_atom": 34, "band_gap_eV": 2.33, "band_gap_with_spin_orbit_eV": 2.15, "magnetic_order": "none"}, "run_times": {"this_property": ["HSE06 single point with band energies, 2 runs (9 atoms): 5 s (16 k-points, bands at 2 k-points) and 15 s (48 k-points, bands at 7 k-points) on 16 vCPUs (AMD EPYC).", "HSE06+SOC single point with band energies (9 atoms, 16 k-points, bands at 2 k-points): 52 s on 16 vCPUs (AMD EPYC).", "Together these used 19 vCPU-minutes."]}}